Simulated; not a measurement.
{"what": "The passage of one Ir atom through graphene with no defect, at 6% biaxial tension.", "series": ["Metals through graphene with no defect, at 6% biaxial tension (the metal changes)", "Ir through graphene with no defect, under biaxial tension (the strain changes)"], "method": "Plane-wave PAW DFT in our DFT code, with a smooth cutoff about 570 eV, Gaussian smearing of 0.05 eV, a dipole correction and a search for lower electronic states at each minimum and top. Structures, and every value that names no other method, are from r²SCAN+rVV10 on a shifted 2×2 k-mesh, at its own lattice constant. The values of HSE06+rVV10, rev-vdW-DF2, RPBE are single points at those structures, and not their own minima or saddles. HSE06's rVV10 has our DFT code's own fitted damping. RPBE has no dispersion. Each value under energies includes the change that r²SCAN+rVV10 gave on a shifted 4×4 k-mesh. The periodic cell is neutral, with one guest, and the sheet free-standing, with no substrate, metal film or field. Energies are static, with no zero-point or thermal terms, and with collinear spin and no spin–orbit coupling.", "search": "The learned potential PET-MAD-S 1.6 proposed the structures: it dropped the atom on up to ten spots of each face (or of one, where they're alike) and put it at 16 random places in the sheet, all within 2.3 Å of the cell's middle, and relaxed 3 ways through, of which 1 had its minima relaxed in DFT. The minima and tops given here were then relaxed in r²SCAN+rVV10, with every atom free and the cell fixed, the tops by a climbing elastic band. The atom was also dropped on any of the usual sites that those lacked in r²SCAN+rVV10 itself. The path is the lowest over all those hops, which may be joined through copies by symmetry. Hops that looked far lower than the highest weren't climbed. No path was tried on which the atom stays behind in place of one of the sheet's, so a lower route may exist.", "lab_check": "The barriers are unchecked, as we found no measured one for a metal's passage through a known opening. Against related measurements, mostly on supported sheets or bulk crystals, r²SCAN+rVV10 missed two of our marks. Taking a top under the free atom's energy plus 0.3 eV as passable, it gave 4 of 5 reported outcomes (3 of them inferred with DFT's help), but not the only one that was blocked, Au at bilayer silica. For K on graphene it gave a binding 46% (0.46 eV) stronger, and a height just over 7% lower, than those on graphite, against marks of 25% and 7%. It met our marks on 6 bond lengths in graphene's holes (1.2% off on average; 4 are EXAFS fits of N-doped carbon powders) and on adatoms' sites and magnetism (5 of 6 right, but not Co's site).", "known_errors": "The search can miss a lower path or minimum. A second one, with other random starts and twice the effort, moved 5 of 58 random cases' barriers by over 0.1 eV: one down by 0.4 eV (53%), and four up by 8 to 14%. Another learned potential led DFT to a barrier over 0.1 eV lower in 2 of 27 (by 4 to 5%), and to such a deeper minimum in 1 of 28 (by 7% of its binding). Cells about twice as large moved 10 barriers by 0.05 eV on average (1.5% of their mean, but 45% of the smallest), and their binding energies by up to 7%, though the cases that depend most on the k-mesh weren't among them. In 4 cases VASP, on the same structures, differed by up to 0.02 eV in the barrier (at most 8%) and up to 0.13 eV in the binding energy (29% of that one).", "definitions": "A minimum counts if the guest has pulled none of the sheet's atoms from its place, or else only where no other was found. A landing is the lowest such one that an atom dropped from that side relaxed into, which can lie within the sheet, or at which the proposed paths stopped at over 0.5 Å from the middle on that side, if the way from there has the same top. A barrier is the path's top over that landing, so it leaves out the energy to get away again afterwards. The binding energy is the free atom's and the empty sheet's, less that of the deepest minimum that counts, which needn't lie on the path. A height is over the sheet's middle plane, as that lies about the atom. The solid metal is fcc Ir.", "empty_sheet": {"cell": "C72", "unstrained_lattice_constant_A": 2.455, "faces_are_alike": true, "widest_straight_channel_radius_to_the_nuclei_A": 1.5, "buckling_A": 0.0, "cell_moment_muB": {"r²SCAN+rVV10": 0.0, "HSE06+rVV10": 0.0, "rev-vdW-DF2": 0.0, "RPBE": 0.0}, "work_function_of_the_upper_face_eV": 4.75}, "free_atom_moment_muB": {"r²SCAN+rVV10": 3.0, "HSE06+rVV10": 3.0, "rev-vdW-DF2": 3.0, "RPBE": 3.0}, "energies": {"barrier_from_above_eV": {"r²SCAN+rVV10": 2.45, "HSE06+rVV10": 2.49, "rev-vdW-DF2": 2.5, "RPBE": 2.77}, "binding_energy_eV": {"r²SCAN+rVV10": 1.78, "HSE06+rVV10": 1.77, "rev-vdW-DF2": 2.04, "RPBE": 1.16}, "top_over_the_free_atom_eV": {"r²SCAN+rVV10": 0.68, "HSE06+rVV10": 0.72, "rev-vdW-DF2": 0.46, "RPBE": 1.61}, "deepest_minimum_over_the_solid_metal_eV": {"r²SCAN+rVV10": 5.81}, "top_over_the_solid_metal_eV": {"r²SCAN+rVV10": 8.26}}, "agreement": {"barrier_from_above": "The 4 functionals span 0.32 eV (13% of r²SCAN+rVV10's value), and agree on the sign.", "binding_energy": "The 4 functionals span 0.88 eV (49% of r²SCAN+rVV10's value), and agree on the sign.", "top_over_the_free_atom": "The 4 functionals span 1.15 eV (169% of r²SCAN+rVV10's value), and agree on the sign."}, "rates": {"about": "log₁₀ of the passages a second of an atom at the upper landing, by Arrhenius's law with an assumed, and not calculated, attempt frequency of 10¹³ per second. It leaves out getting away on the far side, and the atom's leaving by easier ways.", "at_100_C": {"r²SCAN+rVV10": -20.1, "HSE06+rVV10": -20.6, "rev-vdW-DF2": -20.8, "RPBE": -24.4, "spread_in_decades": 4.3}, "at_400_C": {"r²SCAN+rVV10": -5.3, "HSE06+rVV10": -5.6, "rev-vdW-DF2": -5.7, "RPBE": -7.7, "spread_in_decades": 2.4}}, "landing_from_above": {"height_A": 1.95, "nearest_neighbours_A": {"C": [2.04, 2.04]}, "guest_hirshfeld_moment_muB": 1.02, "guest_bader_charge_e": 0.17, "largest_move_of_a_sheet_atom_A": 0.11, "cell_moment_muB": {"r²SCAN+rVV10": 1.0, "HSE06+rVV10": 1.0, "rev-vdW-DF2": 1.0, "RPBE": 1.0}, "work_function_of_the_upper_face_eV": 4.49}, "top_of_the_path": {"height_A": -1.3, "nearest_neighbours_A": {"C": [1.96, 1.97, 2.05, 2.06]}, "guest_hirshfeld_moment_muB": 0.77, "guest_bader_charge_e": 0.46, "sheet_bonds_opened": ["C–C from 1.50 to 2.24 Å", "C–C from 1.50 to 2.23 Å"], "largest_move_of_a_sheet_atom_A": 0.53, "cell_moment_muB": {"r²SCAN+rVV10": 1.0, "HSE06+rVV10": 1.0, "rev-vdW-DF2": 1.0, "RPBE": 1.0}, "work_function_of_the_upper_face_eV": 4.64, "energy_of_bending_the_sheet_alone_eV": 5.36}, "path": {"about": "From above to below, in r²SCAN+rVV10, without the finer mesh. Energies count from the landing from above, and the images' include the smearing's entropy.", "steps": [{"minimum_eV": 0.0, "height_A": 1.95, "nearest_neighbours_A": {"C": [2.04, 2.04]}}, {"hop": "climbed", "top_eV": 2.45, "images_height_A": [1.95, 1.82, 1.81, 1.65, 1.3, 0.89, 0.63, 0.29, 0.13], "images_eV": [0.0, 0.05, 0.05, 0.52, 2.45, 1.77, 2.13, 1.89, 1.78], "images_cell_moment_muB": [1.0, 1.0, 1.0, 1.0, 1.0, 1.0, 1.0, 1.0, 1.0], "its_dips_relaxed": [{"minimum_eV": 1.73, "height_A": 0.85, "nearest_neighbours_A": {"C": [1.92, 1.92, 1.95, 1.95, 2.32, 2.32]}}]}, {"minimum_eV": 1.78, "height_A": 0.13, "nearest_neighbours_A": {"C": [1.96, 1.96, 1.99, 1.99, 2.0, 2.0]}}, {"hop": "climbed", "top_eV": 2.45, "images_height_A": [0.13, -0.09, -0.3, -0.76, -0.93, -1.3, -1.79, -1.95], "images_eV": [1.78, 1.78, 1.9, 1.82, 1.88, 2.45, 0.04, 0.0], "images_cell_moment_muB": [1.0, 1.0, 1.0, 1.0, 1.0, 1.0, 1.0, 1.0], "its_dips_relaxed": [{"minimum_eV": 1.73, "height_A": -0.85, "nearest_neighbours_A": {"C": [1.92, 1.92, 1.95, 1.95, 2.32, 2.32]}}]}, {"minimum_eV": 0.0, "height_A": -1.95, "nearest_neighbours_A": {"C": [2.04, 2.04]}}]}, "structures": {"about": "Cartesian positions in Å, from r²SCAN+rVV10, of the guest and of 24 of the sheet's atoms about its way.", "cell": [[15.612, 0.0, 0.0], [-7.806, 13.521, 0.0], [0.0, 0.0, 14.0]], "empty": ["C 0.00 1.50 0.00", "C 1.30 0.75 0.00", "C -1.30 3.76 0.00", "C 0.00 3.00 0.00", "C 2.60 -3.00 0.00", "C 1.30 -0.75 0.00", "C 2.60 -1.50 0.00", "C 2.60 1.50 0.00", "C 3.90 0.75 0.00", "C 1.30 3.76 0.00", "C 2.60 3.00 0.00", "C 3.90 -0.75 0.00", "C -3.90 0.75 0.00", "C -2.60 -3.00 0.00", "C -1.30 -3.76 0.00", "C -3.90 -0.75 0.00", "C -2.60 -1.50 0.00", "C -2.60 1.50 0.00", "C -1.30 0.75 0.00", "C -2.60 3.00 0.00", "C 0.00 -3.00 0.00", "C 1.30 -3.76 0.00", "C -1.30 -0.75 0.00", "C 0.00 -1.50 0.00"], "landing_from_above": ["Ir 0.65 -1.12 1.99", "C 0.00 1.52 -0.01", "C 1.30 0.80 0.02", "C -1.30 3.76 -0.01", "C 0.00 3.01 -0.01", "C 2.62 -3.01 -0.01", "C 1.32 -0.74 0.11", "C 2.64 -1.52 0.02", "C 2.61 1.52 0.01", "C 3.91 0.76 0.01", "C 1.30 3.76 -0.01", "C 2.60 3.02 0.00", "C 3.92 -0.76 0.01", "C -3.91 0.75 -0.01", "C -2.61 -3.01 0.01", "C -1.30 -3.77 0.01", "C -3.91 -0.75 0.00", "C -2.62 -1.50 0.01", "C -2.61 1.51 -0.01", "C -1.32 0.76 -0.01", "C -2.61 3.01 -0.01", "C 0.00 -3.05 0.02", "C 1.30 -3.77 -0.01", "C -1.34 -0.73 0.02", "C -0.02 -1.51 0.11"], "top_of_the_path": ["Ir 0.18 -0.31 -1.41", "C -0.08 1.70 -0.01", "C 1.20 1.02 -0.22", "C -1.35 3.85 0.05", "C -0.05 3.15 0.04", "C 2.70 -3.15 0.06", "C 1.48 -1.20 -0.22", "C 2.77 -1.67 -0.04", "C 2.56 1.57 -0.10", "C 3.88 0.74 -0.07", "C 1.28 3.84 0.02", "C 2.58 3.06 0.00", "C 3.96 -0.80 -0.04", "C -3.96 0.81 0.02", "C -2.58 -2.99 -0.07", "C -1.29 -3.83 -0.04", "C -3.94 -0.71 0.00", "C -2.63 -1.43 -0.09", "C -2.70 1.62 0.03", "C -1.44 0.92 -0.01", "C -2.66 3.09 0.05", "C 0.06 -3.23 -0.03", "C 1.38 -3.92 0.06", "C -1.48 -0.53 -0.22", "C 0.30 -1.88 -0.22"]}, "run_times": ["relaxation with r²SCAN+rVV10 in our DFT code (2 atoms): 4 s on 8 vCPUs (AMD EPYC).", "starting structures, relaxed by the learned potential PET-MAD-S 1.6 (72 atoms): 51 s on 4 vCPUs (AMD EPYC).", "r²SCAN+rVV10 relaxations in our DFT code, with searches for lower electronic states, 12 runs (72 to 73 atoms): 77 to 680 s each on 16 vCPUs (AMD EPYC, Intel Xeon).", "a search for resting places and paths, by the learned potential PET-MAD-S 1.6 (73 atoms): 902 s on 8 vCPUs (Intel Xeon).", "r²SCAN+rVV10 climbing elastic band in our DFT code, with a search for lower electronic states at its top, 2 runs (73 atoms): 1,534 to 2,202 s each on 16 vCPUs (AMD EPYC).", "single points in our DFT code, with searches for lower electronic states, by r²SCAN+rVV10, rev-vdW-DF2, RPBE, 4 runs (1 to 73 atoms): 139 to 897 s each on 16 vCPUs (AMD EPYC, Intel Xeon).", "HSE06+rVV10 single point in our DFT code, started from r²SCAN+rVV10's, with searches for lower electronic states, 4 runs (1 to 73 atoms): 26 to 39 s each on one H200.", "single points in our DFT code, with searches for lower electronic states, by r²SCAN+rVV10 (72 atoms): 221 s on 16 vCPUs (Intel Xeon).", "r²SCAN+rVV10 relaxation of the solid metal in our DFT code (1 atoms): 9 s on 8 vCPUs (AMD EPYC)."]}